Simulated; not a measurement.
{"formula": "K3NaTl2Br6", "space_group": "C2/m", "property": "effective masses", "method": {"name": "r²SCAN+rVV10 without spin–orbit coupling or phonons, as the bare bands' conductivity masses, averaged over each edge's carriers at 300 K", "program": "The DFT code and BoltzTraP2 26.3.1"}, "notes": ["A carrier's mass is the harmonic mean over directions.", "The distance to the next band is the least at one k-point, among the states within 0.1 eV of the edge.", "Spin–orbit coupling on its heavy atoms can change the masses markedly.", "Coordinates of k are in the reciprocal axes of the conventional cell.", "The remaining notes are on the crystal's structure and ground state.", "Without spin–orbit coupling, the gap in r²SCAN+rVV10 of a halide of Tl or Pb is typically about 10% too narrow.", "With spin–orbit coupling a gap in r²SCAN+rVV10 is usually too narrow, so it needn't be nearer the real one than the gap without."], "caution": "Some of these results are doubtful; see the notes after them.", "values": {"electron_mass_mₑ": 0.58, "electron_masses_by_direction_mₑ": {"at 2° from a": 0.45, "along b": 0.46, "at 2° from the normal to the ab plane": 1.3}, "electron_density_of_states_mass_mₑ": 0.63, "effective_density_of_conduction_states_at_300_K_per_cm3": 1.2e+19, "conduction_bottom_at": "zone-boundary point k = (0, 0, 0.5)", "distance_to_the_next_conduction_band_eV": 1.03, "hole_mass_mₑ": 3.5, "hole_masses_by_direction_mₑ": {"at 5° from the normal to the bc plane": 2.2, "along b": 3.8, "at 5° from c": 7.4}, "hole_density_of_states_mass_mₑ": 7.1, "effective_density_of_valence_states_at_300_K_per_cm3": 4.8e+20, "valence_top_at": "zone-boundary point k = (0.5, 0.5, 0)", "distance_to_the_next_valence_band_eV": 0.0}, "structure": {"cell": {"a": 7.974, "b": 13.785, "c": 7.865, "beta": 109.82}, "sites": [["K", "2a", 0, 0, 0], ["K", "4g", 0, 0.3268, 0], ["Na", "2d", 0, 0.5, 0.5], ["Tl", "4h", 0, 0.1644, 0.5], ["Br", "4i", 0.2705, 0, 0.7468], ["Br", "8j", 0.2375, 0.3432, 0.7437]], "relaxed_in": "r²SCAN+rVV10", "starting_structure": "a calculated one from the Alexandria database"}, "ground_state": {"method": "r²SCAN+rVV10", "program": "dft", "energy_above_hull_meV_per_atom": 26, "magnetic_order": "none"}, "notes_on_the_results": {"on_the_method": {"known_error": "We have no test on bands as narrow as its holes', whose masses depend strongly on the functional, and whose real carriers often hop as small polarons."}}, "run_times": {"this_property": ["r²SCAN+rVV10 single point with band energies, 5 runs (12 atoms, 3×3×3 k-mesh): from 8 s (bands at 46 k-points) to 25 s (bands at 320 k-points) on 16 vCPUs, summing to 81 s.", "r²SCAN+rVV10 single point with band energies (12 atoms, 3×3×3 k-mesh, bands at 10 k-points): 11 s on 4 vCPUs (Intel Xeon).", "BoltzTraP2, band interpolation and Boltzmann transport (12 atoms, 3 bands, 558 irreducible k-points): 13 s on 4 vCPUs (AMD EPYC).", "Together these used 23 vCPU-minutes."]}}